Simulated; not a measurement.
{"formula": "RbHgPuSe3", "space_group": "Cmcm", "property": "Bader charges", "method": {"name": "r²SCAN+rVV10, with Bader's analysis of the density", "program": "our DFT code", "known_error": "In our tests on over 100 crystals, our DFT code's and VASP's mean charges of an element differed by 0.01 e in the median, and by about 0.3 e at most, in perchlorates, where our DFT code's match a calculation with all the electrons."}, "notes": ["A Bader charge is not an oxidation state: in a salt it's usually smaller, and in an alloy it also counts how the atoms share the space.", "Our own script averages the atoms' charges, and gives any maximum of the density on a bond between two like atoms of a non-metal or metalloid to those atoms.", "The values leave out spin–orbit coupling.", "The remaining notes are on the crystal's structure and ground state.", "A partly filled 5f shell has several states in r²SCAN, and a calculation can end in one that is up to 0.1 eV per atom above the lowest, with another gap and another ranking of the magnetic orders.", "r²SCAN puts the filled 5f levels of plutonium too high and the empty ones too low, so the real gap may be much wider than r²SCAN's.", "r²SCAN+rVV10 can choose the wrong magnetic order, or give one to a crystal that really has none."], "caution": "The crystal's structure or ground state is in some doubt; see the notes after the results.", "structure": {"cell": {"a": 4.302, "b": 15.035, "c": 11.153}, "sites": [["Rb", "4c", 0, 0.2543, 0.25], ["Hg", "4c", 0, 0.5461, 0.25], ["Pu", "4a", 0, 0, 0], ["Se", "4c", 0, 0.9319, 0.25], ["Se", "8f", 0, 0.37, 0.5465]], "relaxed_in": "r²SCAN+rVV10", "starting_structure": "a calculated one from the Alexandria database"}, "values": {"mean_charges_e": {"Rb": 0.82, "Hg": 0.22, "Pu": 1.72, "Se": -0.92}, "mean_basin_volumes_Å3": {"Rb": 28.3, "Hg": 24.2, "Pu": 21.3, "Se": 35.5}}, "ground_state": {"method": "r²SCAN+rVV10", "program": "our DFT code", "energy_above_hull_meV_per_atom": 0, "magnetic_order": "ferromagnetic", "kind_of_order_is_decided_in_this_method": false}, "notes_on_the_results": {"notes": ["The remaining notes are on the crystal's structure and ground state.", "The ground state's moments on plutonium are the spins alone, without the orbital moments that spin–orbit coupling brings. The real moments on plutonium, and their order, may be quite different, or they may vanish.", "The magnetic order is undecided, since the lowest states are too close to rank with confidence.", "The gap depends on the order: in r²SCAN+rVV10 and on the same k-points, another state, with opposed spins and no net moment, has a gap that is 0.05 eV wider."]}, "run_times": {"this_property": ["Our DFT code, r²SCAN+rVV10 single point with Bader charges (12 atoms, 120 k-points, spin-polarised): 73 s on 16 vCPUs (Intel Xeon)."]}}